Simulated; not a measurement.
{"formula": "Sr2Mn2P2N", "space_group": "C2/m", "property": "relaxed structure and formation energy", "method": {"name": "r²SCAN", "program": "dft", "known_error": "On magnetic metals in our tests, it missed measured formation enthalpies by 0.08 eV per atom and volumes by 2% on average. Its competing phases and elements may have used any of our builds. Put on one zero, their energies agreed within 0.13 meV per atom in nine of ten, but about one magnetic run in fifty ended in another state."}, "notes": ["A learned potential took the relaxation's first steps, and DFT finished it. No distortion of lower symmetry was looked for, except any that an order of spins or orbitals brings, so the crystal may be unstable against one.", "The hull is built from a list of measured and predicted phases of these elements, in the same method. Most of those were relaxed by a learned potential and then loosely by DFT, which in a few left the potential's cell as it was.", "In our tests the cohesive energies of 22 transition metals missed by 0.4 eV per atom on average, and a compound carries its elements' errors in proportion.", "The states at the Fermi level are averaged over about 0.1 eV.", "Our list of phases has no other structure of this formula, so none was compared.", "r²SCAN can give a metal moments that are too large, or that the real one lacks, and can choose the wrong order."], "values": {"formation_energy_eV_per_atom": -1.057, "energy_above_hull_meV_per_atom": 0, "cohesive_energy_eV_per_atom": 4.14, "band_gap_eV": 0.0, "states_at_fermi_level_per_eV_per_atom": 0.21, "unenhanced_sommerfeld_coefficient_mJ_per_K2_per_mol_of_atoms": 0.49, "density_g_per_cm3": 4.5, "volume_Å3_per_atom": 19.05, "magnetic_order": "antiferromagnetic", "kind_of_order_is_decided_in_this_method": true, "net_moment_μB_per_formula_unit": 0.0, "dimensions_of_bonding": 3, "is_polar": false, "nearest_neighbours_Å": {"Mn–N": 1.89, "Mn–P": 2.38, "Sr–N": 2.7}, "neighbours": {"Sr": "2 N at 2.70 Å (91° apart), 5 P (1 at 3.08, 2 at 3.24 and 2 at 3.28 Å) and 2 Mn at 3.24 Å", "Mn": "1 N at 1.89 Å, 3 P (2 at 2.38 and 1 at 2.44 Å) and 2 Mn at 2.94 Å [MnNP₃ tetrahedron, angles 105 to 114°]", "P": "3 Mn (2 at 2.38 and 1 at 2.44 Å) and 5 Sr (1 at 3.08, 2 at 3.24 and 2 at 3.28 Å)", "N": "2 Mn at 1.89 Å (180° apart) and 4 Sr at 2.70 Å"}, "shortest_distances_of_other_pairs_Å": {"Sr–Sr": 3.68}, "lowest_mixture_of_other_formulas": [{"formula": "Sr2MnP2", "space_group": "Ibam", "share_of_atoms": 0.58, "formation_energy_eV_per_atom": -1.17, "structure_is_from": "our own calculations"}, {"formula": "Mn3N2", "space_group": "I4/mmm", "share_of_atoms": 0.223, "formation_energy_eV_per_atom": -0.585, "structure_is_from": "the Materials Project"}, {"formula": "Sr2PN3", "space_group": "Cmce", "share_of_atoms": 0.107, "formation_energy_eV_per_atom": -1.204, "structure_is_by_analogy": true}, {"formula": "SrMn2P2", "space_group": "I4/mmm", "share_of_atoms": 0.089, "formation_energy_eV_per_atom": -0.997, "structure_is_by_analogy": true}], "energy_above_that_mixture_meV_per_atom": -30}, "structure": {"cell": {"a": 11.434, "b": 3.862, "c": 7.154, "beta": 122.39}, "sites": [["Sr", "4i", 0.4446, 0, 0.6989], ["Mn", "4i", 0.1843, 0, 0.0707], ["P", "4i", 0.1864, 0, 0.7317], ["N", "2a", 0, 0, 0]], "relaxed_in": "r²SCAN", "before_relaxation": {"source": "a calculated one from the Alexandria database", "space_group": "C2/m", "cell": {"a": 10.887, "b": 3.835, "c": 7.062, "beta": 123.33}, "sites": [["Sr", "4i", 0.4409, 0, 0.6875], ["Mn", "4i", 0.1838, 0, 0.0663], ["P", "4i", 0.1962, 0, 0.7587], ["N", "2a", 0, 0, 0]]}}, "notes_on_the_results": {"notes": ["Through its 5 P and 2 N, Sr shares faces with 3 Sr, edges with 5 Sr and 6 Mn, and corners with 6 Sr and 7 Mn. Through its 3 P and 1 N, Mn shares edges with 6 Sr and 2 Mn, and corners with 7 Sr and 3 Mn (Mn–N/P–Mn 108 to 180°).", "The formation energy is relative to fcc Sr (ferromagnetic in r²SCAN, unlike the real metal; the moments lower that metal by about 8 meV per Sr atom), antiferromagnetic δ-Mn (lower in r²SCAN than its usual form), black P (measured enthalpies usually start from red P or else from white P, which lies higher) and N₂ molecules.", "The relaxed crystal is itself among the listed phases, one from Alexandria.", "Its electrons could fill whole bands, but these overlap the next by at least 0.99 eV."]}, "run_times": {"relaxation_and_ground_state": ["The learned potential PET-OMat, first guess at the structure, which DFT may not use (7 atoms): 11 s on 4 vCPUs (AMD EPYC).", "r²SCAN single point, 4 runs (7 atoms): from 10 s (320 k-points, light settings) to 23 s (320 k-points, spin-polarised, light settings) on 4 vCPUs (AMD EPYC), summing to 70 s.", "r²SCAN single point, 17 runs (spin-polarised): from 9 s (7 atoms, 360 k-points, light settings) to 29 s (14 atoms, 400 k-points) on 16 vCPUs (AMD EPYC), summing to 4.5 min.", "r²SCAN relaxation, 6 runs: from 10 s (7 atoms, 288 k-points, 6 steps) to 31 s (7 atoms, 320 k-points, spin-polarised, 13 steps) on 16 vCPUs (AMD EPYC), summing to 2.4 min.", "r²SCAN single point with band energies (14 atoms, 400 k-points, bands at 253 k-points, spin-polarised): 54 s on 16 vCPUs (AMD EPYC).", "Together these used 2.2 vCPU-hours."]}}